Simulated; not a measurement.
{"formula": "Nb3In", "space_group": "Pm-3n", "property": "surface energy and work function", "of": {"face": "(1 1 0)", "termination": "half a plane of In, with Nb at 0.94 Å beneath it as cut"}, "method": {"name": "r²SCAN on a slab", "program": "dft", "known_error": "In our r²SCAN tests, work functions were 0.2 eV too low on average and up to 0.7 (37 faces of 16 crystals), and five elements' mean surface energies within 21% of measurement; compounds' are untested."}, "notes": ["The surface stress is rough: in our test on one face of a metal, it went from 0.8 to 1.9 N/m with the mesh and the thickness.", "The cut leaves half of one plane on each side, and a face that ends in a whole plane can have very different values.", "The slab is bare and stoichiometric. A learned potential (PET-OMat) chose its cut and starting positions, from which r²SCAN relaxed it. A reconstruction may have been missed, and no other thickness was tried.", "The remaining notes are on the crystal's structure and ground state.", "A real form can lie above another if it is made at high pressure or temperature. DFT can also misrank two forms, as r²SCAN puts rutile above anatase, and hcp Co above bcc."], "structure": {"cell": {"a": 5.306}, "sites": [["Nb", "6c", 0.25, 0, 0.5], ["In", "2a", 0, 0, 0]], "relaxed_in": "r²SCAN", "starting_structure": "a measured one from the Crystallography Open Database", "slab": {"atoms": 24, "thickness_A": 11.3, "surface_cell": {"a": 5.31, "b": 7.5, "gamma": 90.0}}}, "values": {"surface_energy_J_per_m2": 2.16, "work_function_eV": 4.36, "tensile_surface_stress_averaged_over_directions_N_per_m": 2.9, "outer_atoms_move_out_from_slab_middle_A": {"In": 0.01}}, "ground_state": {"method": "r²SCAN", "program": "dft", "energy_above_hull_meV_per_atom": 33, "magnetic_order": "none"}, "notes_on_the_results": {"notes": ["The cut breaks 30.1 Nb–In (2.97 Å) and 25.1 Nb–Nb (2.65 to 3.25 Å) bonds per nm², for the two new faces together.", "Another cut of this face gives 2.13 J/m², as the mean of its two sides.", "Another cut of this face gives 2.08 J/m², as the mean of its two sides.", "The remaining notes are on the crystal's structure and ground state.", "The crystal lies 33 meV per atom above another structure of this formula, one from Alexandria in space group P4/mmm."]}, "run_times": {"this_property": ["The learned potential PET-OMat, screening and relaxations of candidate slabs, 3 runs (at most 112 atoms): from 54 s (1 face) to 2.1 min (8 faces) on 16 vCPUs, summing to 4.0 min.", "r²SCAN relaxation in a fixed cell, 6 runs (cell with vacuum): from 3.5 min (24 atoms, 35 k-points, 5 steps) to 15 min (48 atoms, 21 k-points, 6 steps) on 16 vCPUs, summing to 45 min.", "r²SCAN single point, 8 runs: from 41 s (16 atoms, 832 k-points) to 4.5 min (48 atoms, 44 k-points, cell with vacuum) on 16 vCPUs, summing to 15 min.", "r²SCAN single point, 3 runs (8 atoms): from 33 s (1,573 k-points) to 2.8 min (1,440 k-points) on 4 vCPUs (Intel Xeon), summing to 4.9 min.", "Together these used 17 vCPU-hours.", "These runs were for 6 cuts of its faces together."]}}